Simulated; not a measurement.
{"formula": "Y3ZrNi8", "space_group": "R3m", "property": "orbital make-up of the electronic states", "method": {"name": "r²SCAN, with Löwdin's projections of the states", "program": "our DFT code", "known_error": "In our tests on 61 crystals, our DFT code and VASP agreed within 0.05 eV on a centre and 1 point on a share nine times in ten, but another choice of orbitals often changes a share by 10 to 60% of itself, and typically moves a centre by 0.1 eV, or by 0.3 for an early metal's d and 0.7 for a metal's p."}, "notes": ["Our DFT code projects the states on free atoms' orbitals, made orthogonal by Löwdin's method, and our own script averages over energy, so counts and shares are approximate.", "A shell's centre is the mean energy of the middle 80% of its filled states, over all its element's atoms, and its marks are the means around their 10% and 90% points. Its count includes its share of the bonds, so a formally empty shell has one too.", "Energies are from the Fermi level, and states are counted down to −12 eV, or −17 for Y 4d and Zr 4d. A shell may have gaps between its marks, so its centre is a mean and needn't be a level. Weight in a distant band can pull a mark far out, and the centre too.", "Densities of states are of both spins, and are converged to about 5%, except beside narrow peaks and in dips. Those at the Fermi level are averaged over about 0.1 eV, so beside a steep edge they take in its tail.", "The rest of the states lies in shells that aren't named, such as most elements' outer s, or in no orbital, as between the atoms. Most metals' empty p shells aren't projected on, so their neighbours' counts and shares take in part of that weight.", "The d shell of Y is wide enough to take in part of the neighbours' states, so its weight in the filled states and at the Fermi level can be too high."], "values": {"filled_shells": {"Y 4d": {"electrons_per_atom": 2.4, "centre_eV": -2.71, "lower_mark_eV": -4.8, "upper_mark_eV": -0.7}, "Zr 4d": {"electrons_per_atom": 3.1, "centre_eV": -2.57, "lower_mark_eV": -4.5, "upper_mark_eV": -0.6}, "Ni 3d": {"electrons_per_atom": 8.8, "centre_eV": -2.08, "lower_mark_eV": -3.4, "upper_mark_eV": -0.8}}, "states_at_the_fermi_level_per_eV_per_atom": 0.54, "mean_states_per_eV_per_atom_in_ranges_from_the_fermi_level": {"−1.5 to 0 eV": 1.48, "−0.3 to 0 eV": 0.47, "0 to 0.3 eV": 0.67, "0 to 1.5 eV": 0.95}, "shares_at_the_fermi_level_percent": {"Ni 3d": 47, "Y 4d": 19, "Zr 4d": 11, "the rest": 23}, "states_at_the_fermi_level_per_eV_per_atom_of_its_element": {"Y 4d": 0.42, "Zr 4d": 0.69, "Ni 3d": 0.38}}, "structure": {"cell": {"a": 4.995, "c": 24.504}, "sites": [["Y", "3a", 0, 0, 0], ["Y", "3a", 0, 0, 0.1256], ["Y", "3a", 0, 0, 0.5009], ["Zr", "3a", 0, 0, 0.6249], ["Ni", "3a", 0, 0, 0.3128], ["Ni", "3a", 0, 0, 0.8127], ["Ni", "9b", 0.1656, 0.8344, 0.8982], ["Ni", "9b", 0.1681, 0.8319, 0.3942]], "relaxed_in": "r²SCAN", "starting_structure": "a calculated one from the Alexandria database"}, "ground_state": {"method": "r²SCAN", "program": "our DFT code", "energy_above_hull_meV_per_atom": 38, "magnetic_order": "none"}, "notes_on_the_results": {"notes": ["Within 1.5 eV of the Fermi level the density of states, per eV and atom and averaged over about 0.1 eV, is highest (3.40) at −1.35 eV. It stays above half of that from −1.53 to −1.18 eV, which reaches beyond those 1.5 eV. Within 1.5 eV of the Fermi level it is lowest (0.45) at −0.15 eV."]}, "run_times": {"this_property": ["Our DFT code, r²SCAN single point with density of states (12 atoms, 8×8×8 k-mesh, 16×16×16 k-mesh for the density of states): 93 s on 16 vCPUs (AMD EPYC)."]}}